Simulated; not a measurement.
{"formula": "Ba4Bi3F17", "space_group": "P1", "property": "surface energy and band edges", "of": {"face": "(0 1 1)", "terminations": ["BaF (out of BaBiF), with F at 0.19 Å, F at 0.64 Å, F at 1.01 Å, Bi at 1.14 Å, BaF (out of BaF2) at 1.24 Å and F at 1.56 Å beneath it as cut", "F (out of BaF2), with F at 0.89 Å, Bi (out of BaBiF) at 1.29 Å and F at 1.43 Å beneath it as cut"]}, "method": {"name": "r²SCAN on a slab", "program": "dft"}, "notes": ["The cut isn't flat, but goes round some atoms.", "The cut breaks 16.0 Ba–F (2.64 to 3.25 Å) and 6.6 Bi–F (2.27 to 2.58 Å) bonds per nm², for the two new faces together.", "The slab's two sides differ, so its energy and stress are their means, and any pair of numbers is in the order of the terminations.", "The slab is bare and stoichiometric. A learned potential (PET-OMat) chose its cut.", "The values leave out spin–orbit coupling.", "The remaining notes are on the crystal's structure and ground state.", "Without spin–orbit coupling, the gap in r²SCAN of a compound of Pb, Bi or Po can be far wider than the real one, as it is in PbTe and Bi₂Te₃.", "With spin–orbit coupling a gap in r²SCAN is usually too narrow, so it needn't be nearer the real one than the gap without."], "caution": "Some of these results are doubtful; see the notes after them.", "values": {"mean_surface_energy_J_per_m2": null, "ionisation_energy_eV": null, "electron_affinity_eV": null}, "structure": {"cell": {"a": 9.43, "b": 9.477, "c": 9.53, "alpha": 72.69, "beta": 72.76, "gamma": 72.93}, "sites": [["Ba", "1a", 0, 0, 0], ["Ba", "1a", 0.0394, 0.6259, 0.791], ["Ba", "1a", 0.1968, 0.9508, 0.3683], ["Ba", "1a", 0.2467, 0.5773, 0.1722], ["Ba", "1a", 0.3677, 0.2018, 0.9396], ["Ba", "1a", 0.4191, 0.8372, 0.7455], ["Ba", "1a", 0.5709, 0.1577, 0.3276], ["Ba", "1a", 0.6165, 0.7824, 0.1115], ["Bi", "1a", 0.1219, 0.2722, 0.5979], ["Bi", "1a", 0.4618, 0.5055, 0.5209], ["Bi", "1a", 0.6911, 0.425, 0.8978], ["Bi", "1a", 0.7808, 0.0663, 0.671], ["Bi", "1a", 0.8422, 0.7349, 0.4421], ["Bi", "1a", 0.9254, 0.3511, 0.2187], ["F", "1a", 0.0396, 0.0467, 0.6725], ["F", "1a", 0.0479, 0.8139, 0.2694], ["F", "1a", 0.0506, 0.5437, 0.5105], ["F", "1a", 0.0977, 0.1521, 0.1317], ["F", "1a", 0.1226, 0.2832, 0.3431], ["F", "1a", 0.1315, 0.4352, 0.0371], ["F", "1a", 0.171, 0.7472, 0.9208], ["F", "1a", 0.2314, 0.1038, 0.7955], ["F", "1a", 0.2624, 0.4039, 0.7012], ["F", "1a", 0.288, 0.7154, 0.6022], ["F", "1a", 0.3127, 0.8894, 0.0546], ["F", "1a", 0.3294, 0.0623, 0.5109], ["F", "1a", 0.3506, 0.3845, 0.413], ["F", "1a", 0.3827, 0.6791, 0.3189], ["F", "1a", 0.4477, 0.0321, 0.1936], ["F", "1a", 0.4831, 0.346, 0.0776], ["F", "1a", 0.5055, 0.4837, 0.7663], ["F", "1a", 0.5211, 0.6265, 0.9786], ["F", "1a", 0.5655, 0.2349, 0.6089], ["F", "1a", 0.573, 0.9713, 0.8394], ["F", "1a", 0.6019, 0.6942, 0.4552], ["F", "1a", 0.6511, 0.4371, 0.3142], ["F", "1a", 0.6645, 0.9348, 0.5453], ["F", "1a", 0.7065, 0.174, 0.8752], ["F", "1a", 0.7568, 0.6334, 0.7144], ["F", "1a", 0.7626, 0.9102, 0.233], ["F", "1a", 0.7983, 0.244, 0.1051], ["F", "1a", 0.8152, 0.535, 0.0157], ["F", "1a", 0.8529, 0.8692, 0.8865], ["F", "1a", 0.8638, 0.3084, 0.5902], ["F", "1a", 0.8667, 0.1338, 0.3947], ["F", "1a", 0.914, 0.5937, 0.2555], ["F", "1a", 0.9549, 0.8435, 0.5646], ["F", "1a", 0.9722, 0.3331, 0.8182]], "relaxed_in": "r²SCAN", "starting_structure": "a calculated one from the Materials Project", "slab": {"atoms": 144, "thickness_A": 21.4, "surface_cell": {"a": 9.43, "b": 11.26, "gamma": 90.2}}}, "ground_state": {"method": "r²SCAN", "program": "dft", "energy_above_hull_meV_per_atom": 0, "magnetic_order": "none"}, "notes_on_the_results": {"notes": ["As cut, the slab has an electric field inside, from a polar cut or from charge that passes between its sides, and it wasn't relaxed. Another termination of this face needn't have one. Such a field tilts a slab's levels, and makes its energy depend on its thickness. So its figures are unreliable, and none is given as a value.", "The remaining notes are on the crystal's structure and ground state.", "The ground state's band edges weren't searched for again with spin–orbit coupling, so its gap with that may be too wide."], "on_the_method": {"known_error": "None applies, since it gives no value."}}, "run_times": {"this_property": ["The learned potential PET-OMat, first guess at the structure, which DFT may not use (48 atoms): 12 s on 4 vCPUs (AMD EPYC).", "The learned potential PET-OMat, screening and relaxations of candidate slabs, 8 runs: from 11 s (at most 128 atoms) to 7.2 min (at most 200 atoms, 6 faces) on 16 vCPUs, summing to 25 min.", "r²SCAN single point, 22 runs: from 16 s (48 atoms, 3×3×3 k-mesh) to 20 min (144 atoms, 36 k-points, cell with vacuum) on 16 vCPUs, summing to 93 min.", "r²SCAN single point, 2 runs (240 atoms, 16 k-points, cell with vacuum): 15 to 22 min each on 32 vCPUs (Intel Xeon).", "r²SCAN single point with band energies, 2 runs (48 atoms, bands at 1 k-point): 15 s (8 k-points) and 24 s (12 k-points) on 16 vCPUs (Intel Xeon).", "HSE06 single point with band energies (48 atoms, 8 k-points, bands at 1 k-point): 40 s on 32 vCPUs (Intel Xeon).", "Together these used 51 vCPU-hours.", "These runs were for 10 cuts of its faces together."]}}